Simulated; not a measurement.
{"reaction": "LaMe3 → LaMe2 + Me", "what": "Loss of Me from trimethyllanthanum as a radical, in the gas", "ligands": {"Me": "methyl"}, "about": "Each species is calculated as one uncharged molecule in vacuum, in its lowest form found, whatever its form in a real solid, liquid or vapour. Molecules are chosen to fill series, and some have never been made.", "series": ["Loss of Me from MMe3 as a radical, in the gas", "Loss of X from LaX3 as a radical, in the gas", "Loss of Me from LaMeZ2 as a radical, in the gas"], "method": {"program": "The DFT code, in Gaussian basis sets, with all electrons and scalar relativity (X2C).", "structures": "Shapes, conformers and spins were searched with the learned potential OrbMol-v2. The lowest few of each spin were then relaxed in PBE0-D3(BJ), which also gave the harmonic vibrations. That used x2c-TZVPPall on C and H, and the energies' basis on other atoms.", "energies": "Single points on those structures, each with a search for lower electronic states, in x2c-TZVPPall (quadruple zeta from K on) with added diffuse functions, and with no counterpoise correction. Open shells are unrestricted, and so is a singlet where that lowers it. Each species has the spin that is lowest in ωB97M-V, which is the main method. ωB97M(2) is a double hybrid. Its second-order term can fail badly for a partly filled d shell, above all in the first row.", "CCSD(T)": "On restricted Hartree–Fock orbitals, in x2c-TZVPPall, plus MP2's change on going to x2c-QZVPPall with added diffuse functions. Hf to Hg instead have cc-pwCVTZ-PP and cc-pwCVQZ-PP, with core potentials. The valence is correlated, with any shells just under it, and the rest is frozen. It isn't extrapolated to a complete basis.", "thermal_terms": "An ideal gas at 1 bar, of rigid rotors with PBE0-D3(BJ)'s unscaled harmonic vibrations. The entropy of modes under about 100 cm⁻¹ is damped by Grimme's formula. Only one conformer counts, so entropies and free energies of floppy molecules are rough. All the methods share these terms, and the spin–orbit shift.", "charges_and_bond_orders": "Intrinsic charges and spin populations come from the DFT code's own form of intrinsic atomic orbitals, and bond orders are Wiberg–Mayer indices in similar orbitals.", "spin_orbit_coupling": "Its shift is that of self-consistent two-component PBE0, in a triple-zeta basis with spin–orbit core potentials on heavy atoms. A light degenerate radical has its first-order lowering instead, and a free F, Cl or Br atom has its hydride's shift plus that lowering (an atom's from the DFT code's built-in PBE atom)."}, "check_against_measurements": "This reaction counts as unchecked, as the check had too few cases like it. On 30 measured transition metals' bond enthalpies (nearly all to F, Cl or methyl, and none of them to Zr or Hf), ωB97M-V is off by a mean of 18 kJ/mol (4.8%), and passes the marks that were set beforehand.", "check_of_the_search": "Of 139 random reactions that were searched again, with 2.5 times the effort and other random starts, 0 of 263 species and 2 of 32 saddles came out over 4 kJ/mol lower. The largest fall in a barrier was 41 kJ/mol (13%). The reaction enthalpies moved by a mean of 0.1 kJ/mol (0.04%). That leaves out 1 whose repeat hadn't ended.", "products_less_reactants": {"enthalpy_at_298_K_kJ_per_mol": {"ωB97M-V": 269.5, "PBE0-D3(BJ)": 253.3, "r²SCAN-D4": 239.7, "ωB97M(2)": 256.3, "CCSD(T)": 256.0}, "agreement": "The 5 values agree on its sign. They span 30 kJ/mol, or 11% of ωB97M-V's.", "its_parts_kJ_per_mol": {"ωB97M-V electronic energy": 276.1, "spin–orbit shift": 0.2, "PBE0-D3(BJ) zero-point energy": -8.3, "heating to 298 K": 1.5}, "PBE0-D3(BJ)_entropy_at_298_K_J_per_mol_K": 139, "ωB97M-V_Gibbs_energy_at_1_bar_kJ_per_mol": {"298 K": 228, "500 K": 198, "700 K": 168}, "D3(BJ)_dispersion's_part_of_PBE0's_value_kJ_per_mol": 5.0}, "the_broken_bond_in_PBE0-D3(BJ)": {"ligand": "Me", "distances_Å": {"La–C": 2.46}, "bond_order": 0.88, "relaxed_force_constant_N_per_m": 121, "ligand's_intrinsic_charge_e": -0.42, "ligand's_Bader_charge_e": -0.63, "electronic_energy_to_part_the_unrelaxed_fragments_kJ_per_mol": 302, "their_relaxation_afterwards_kJ_per_mol": {"the rest": -2, "the ligand": -42}}, "ceilings_on_the_rate": {"method": "A rough ceiling, as no path was searched: the equilibrium constant, times the rate at which the two products would rejoin if every collision of hard spheres 5 Å across did so, and at most kT/h. A barrier to rejoining, a change of spin or the need to line up makes the real rate lower, perhaps by powers of ten. It's the forward rate alone, in the high-pressure limit, so a small molecule at a reactor's pressure can be far slower, and a surface far faster. The rates aren't checked against measurements, and an error of 10 kJ/mol changes one 8-fold at 300 °C. The methods share their entropies, whose error can be tenfold too, and isn't in the spread.", "200 °C": {"log10_of_the_rate_per_s": {"ωB97M-V": -12.3, "PBE0-D3(BJ)": -10.5, "r²SCAN-D4": -9.0, "ωB97M(2)": -10.8, "CCSD(T)": -10.8}, "spread_across_methods_in_powers_of_ten": 3.3, "in_ωB97M-V": {"set_by": "the products' parting", "ΔH_kJ_per_mol": 268, "log10_of_the_prefactor_of_exp(−ΔH/RT)_per_s": 17.3}}, "300 °C": {"log10_of_the_rate_per_s": {"ωB97M-V": -7.1, "PBE0-D3(BJ)": -5.6, "r²SCAN-D4": -4.4, "ωB97M(2)": -5.9, "CCSD(T)": -5.8}, "spread_across_methods_in_powers_of_ten": 2.7, "in_ωB97M-V": {"set_by": "the products' parting", "ΔH_kJ_per_mol": 267, "log10_of_the_prefactor_of_exp(−ΔH/RT)_per_s": 17.2}}, "400 °C": {"log10_of_the_rate_per_s": {"ωB97M-V": -3.4, "PBE0-D3(BJ)": -2.2, "r²SCAN-D4": -1.1, "ωB97M(2)": -2.4, "CCSD(T)": -2.4}, "spread_across_methods_in_powers_of_ten": 2.3, "in_ωB97M-V": {"set_by": "the products' parting", "ΔH_kJ_per_mol": 266, "log10_of_the_prefactor_of_exp(−ΔH/RT)_per_s": 17.2}}}, "species": [{"species": "LaMe3", "name": "trimethyllanthanum", "formula": "C3H9La", "spin": "singlet", "starts_relaxed": {"by the learned potential": 16, "by DFT, until clearly higher": 1}, "in_PBE0-D3(BJ)": {"bonds_to_the_centre": [{"ligand": "Me", "count": 3, "distances_Å": {"La–C": 2.46}, "bond_order": 0.88, "relaxed_force_constant_N_per_m": 121, "ligand's_intrinsic_charge_e": -0.42}], "angles_degrees": {"C–La–C": [107]}, "centre's_charge_e": {"intrinsic": 1.25, "Bader": 1.88}, "dipole_moment_D": 4.67, "highest_filled_level_eV": -6.1, "orbital_gap_eV": 4.56, "zero_point_energy_kJ_per_mol": 256.8, "entropy_at_298_K_J_per_mol_K": 407, "strongest_harmonic_infrared_bands_[cm⁻¹,km/mol]": [[372, 163], [425, 178], [2980, 52], [3059, 101], [3072, 62]], "atoms_Å": "La 0.000 0.000 0.000; C 1.690 0.615 -1.678; H 1.444 1.568 -2.165; H 2.683 0.733 -1.225; H 1.797 -0.129 -2.481; C -1.655 1.818 0.066; H -1.423 2.596 -0.674; H -1.676 2.308 1.049; H -2.681 1.483 -0.141; C 1.124 -0.054 2.187; H 0.705 0.694 2.874; H 2.196 0.163 2.092; H 1.043 -1.027 2.694"}}, {"species": "LaMe2", "name": "dimethyllanthanum", "formula": "C2H6La", "spin": "doublet", "⟨S²⟩_in_ωB97M-V": 0.751, "starts_relaxed": {"by the learned potential": 16, "by DFT, until clearly higher": 1}, "in_PBE0-D3(BJ)": {"bonds_to_the_centre": [{"ligand": "Me", "count": 2, "distances_Å": {"La–C": 2.419}, "bond_order": 0.94, "relaxed_force_constant_N_per_m": 129, "ligand's_intrinsic_charge_e": -0.37}], "angles_degrees": {"C–La–C": [108]}, "centre's_charge_e": {"intrinsic": 0.74, "Bader": 1.23}, "centre's_intrinsic_spin_population": 1.01, "dipole_moment_D": 2.59, "highest_filled_level_eV": -3.71, "orbital_gap_eV": 2.17, "zero_point_energy_kJ_per_mol": 170.4, "entropy_at_298_K_J_per_mol_K": 351, "strongest_harmonic_infrared_bands_[cm⁻¹,km/mol]": [[398, 100], [438, 53], [1121, 53], [1416, 31], [3079, 24]], "atoms_Å": "La 0.000 0.000 0.000; C 1.076 1.298 -1.735; H 0.768 0.950 -2.732; H 2.172 1.259 -1.703; H 0.788 2.357 -1.657; C 1.725 -1.040 1.340; H 1.653 -0.719 2.389; H 1.616 -2.134 1.326; H 2.744 -0.812 1.001"}}, {"species": "Me", "name": "methyl radical", "formula": "CH3", "smiles": "[CH3]", "spin": "doublet", "⟨S²⟩_in_ωB97M-V": 0.753}], "run_times": ["search over shapes, conformers and spins, with the learned potential OrbMol-v2, 3 runs (4 to 13 atoms): 14 to 52 s each on 4 vCPUs (AMD EPYC).", "PBE0-D3(BJ) relaxations and vibrations, in the DFT code (13 atoms): 157 s on 8 vCPUs (AMD EPYC).", "single points in four functionals, with PBE0's charges and bond orders, in the DFT code (13 atoms): 82 s on 8 vCPUs (AMD EPYC).", "PBE0-D3(BJ) relaxations and vibrations, in the DFT code, 2 runs (4 to 9 atoms): 14 to 610 s each on 4 vCPUs (AMD EPYC, Intel Xeon).", "single points in four functionals, with PBE0's charges and bond orders, in the DFT code, 2 runs (4 to 9 atoms): 15 to 344 s each on 4 vCPUs (AMD EPYC).", "PBE0 single points without and with spin–orbit coupling, in the DFT code, 3 runs (4 to 13 atoms): 3 to 47 s each on 4 vCPUs (AMD EPYC).", "CCSD(T) in a triple-zeta basis, and MP2 in a quadruple-zeta one, in the DFT code, 2 runs (9 to 13 atoms): 88 to 153 s each on 16 vCPUs (AMD EPYC, Intel Xeon).", "CCSD(T) in a triple-zeta basis, and MP2 in a quadruple-zeta one, in the DFT code (4 atoms): 4 s on 4 vCPUs (AMD EPYC).", "PBE0-D3(BJ) single points of the two unrelaxed fragments, in the DFT code (9 atoms): 15 s on 4 vCPUs (AMD EPYC)."]}